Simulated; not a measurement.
{"formula": "NaInSe2", "space_group": "R-3m", "property": "relaxed structure and ground state", "method": {"name": "rev-vdW-DF2", "program": "VASP 6.6.1", "in_general": "The crystal is relaxed with density functional theory in VASP, a plane-wave PAW code, using rev-vdW-DF2, a nonlocal van der Waals functional, with spin. DFT starts from a learned potential's guess (PET-MAD or PET-OMat) where that lies near the starting structure, and from the starting structure too where the guess goes far. A few collinear magnetic orders are tried wherever a moment survives, and the relaxation keeps the starting symmetry unless such an order lowers it. All this is at 0 K, for perfectly ordered crystals, without zero-point energy, spin–orbit coupling or a Hubbard U. VASP gives the energies, forces and stresses, and our own optimiser moves the atoms and the cell, with the stress corrected for the finite cutoff."}, "values": {"volume_Å3_per_atom": 24.26, "density_g_per_cm3": 5.06, "formation_energy_eV_per_atom": -0.815, "band_gap_eV": 0.94, "least_direct_gap_eV": 1.11, "magnetic_order": "none"}, "structure": {"cell": {"a": 4.008, "c": 20.931}, "sites": [["Na", "3a", 0, 0, 0], ["In", "3b", 0, 0, 0.5], ["Se", "6c", 0, 0, 0.2412]], "relaxed_in": "rev-vdW-DF2", "starting_structure": "a measured one from the Crystallography Open Database", "before_relaxation": {"space_group": "R-3m", "cell": {"a": 3.972, "c": 20.89}, "sites": [["Na", "3a", 0, 0, 0], ["In", "3b", 0, 0, 0.5], ["Se", "6c", 0, 0, 0.24]]}}, "measured": ["Measured at an unlisted temperature: a = 3.972 Å and c = 20.890 Å (Hoppe et al., Zeitschrift für anorganische und allgemeine Chemie 309, 49, 1961; COD 1537426). The relaxed volume is 2.0% larger. In the measured cell, the relaxed fractional coordinates put every atom within 0.03 Å of its measured place."], "notes_on_the_results": {"notes": ["Relaxed NaInSe₂: space group R-3m, 4 atoms in the primitive cell, 24.26 Å³ per atom, 5.06 g/cm³", "Neighbours: Na has 6 Se at 3.01 Å [NaSe₆ octahedron, angles 83 to 97°]. In has 6 Se at 2.79 Å [InSe₆ octahedron]. Se has 3 In at 2.79 Å and 3 Na at 3.01 Å.", "Formation energy: −0.815 eV per atom, from bcc Na (space group Im-3m), tetragonal In (space group I4/mmm) and trigonal Se (space group P3_121).", "Magnetism: no moments survive from a start with parallel spins.", "Band gap (rev-vdW-DF2): 0.94 eV, indirect, from a point near k = (0, 0.13, 1.11) to the zone-boundary point k = (0, 0.5, 1). The least direct gap is 1.11 eV, at Γ. Here k is in the reciprocal axes of the conventional cell."]}, "run_times": {"this_calculation": ["VASP, rev-vdW-DF2 single point, 2 runs (4 atoms): 18 s (49 k-points, spin-polarised, light settings) and 18 s (242 k-points) on 16 vCPUs.", "The learned potential PET-OMat, finite-difference Hessian to precondition DFT's relaxation (4 atoms): 8 s on 4 vCPUs (AMD EPYC).", "VASP, rev-vdW-DF2 relaxation (4 atoms, 49 k-points, 3 steps): 32 s on 16 vCPUs (AMD EPYC).", "VASP, rev-vdW-DF2 single point with band energies (4 atoms, 242 k-points, bands at 195 k-points): 66 s on 16 vCPUs (Intel Xeon).", "Together these used 36 vCPU-minutes."]}}